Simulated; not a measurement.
{"formula": "ScInTe3", "space_group": "Cmc2_1", "property": "point defect", "of": {"defect": "Sn on In's site"}, "method": {"name": "HSE06 supercell at one k-point, with the atoms held where r²SCAN+rVV10 left them after a search in PBEsol, and corrected for its size", "program": "VASP 6.6.1, with our DFT code for the band gap and the permittivities, and pydefect 0.10.1 for the correction", "known_error": "Twenty donors' levels were 0.13 eV from measured ones on average, but the eight deeper than 0.1 eV were 0.3 off and the worst 1.2."}, "notes": ["Charges from +1 to −1 were calculated, in a supercell of 50 atoms whose images lie 11.1 Å apart. There, at one mean-value k-point, away from Γ, VASP relaxed eleven defect structures with PBEsol, and then, with r²SCAN+rVV10, the best at each charge that the defect held. A relaxation stops, often at its first step in the second functional, once it is predicted to gain under 4 meV more in the first or 8 meV in the second, and that gain is counted. One that runs out of steps may have up to 50 meV left. The size correction (after Kumagai and Oba) uses a static permittivity of 9.3 to 18.2 by axis.", "Only the nearest neighbours are listed, so longer bonds may be left out.", "The remaining notes are on the crystal's structure and ground state.", "Without spin–orbit coupling, a narrow gap in r²SCAN+rVV10 of a compound of Sb, Te, Hg or Tl can be too wide as well as too narrow.", "With spin–orbit coupling a gap in r²SCAN+rVV10 is usually too narrow, so it needn't be nearer the real one than the gap without."], "caution": "Some of these results are doubtful; see the notes after them.", "structure": {"cell": {"a": 4.281, "b": 21.829, "c": 7.065}, "sites": [["Sc", "4a", 0, 0.1675, 0], ["In", "4a", 0, 0.3809, 0.0804], ["Te", "4a", 0, 0.0582, 0.7542], ["Te", "4a", 0, 0.2683, 0.2816], ["Te", "4a", 0, 0.3964, 0.695]], "relaxed_in": "r²SCAN+rVV10", "starting_structure": "a calculated one from the Alexandria database"}, "values": {"host_band_gap_eV": 1.16, "stable_charges": null, "transition_levels": [{"charges": "+1/-1", "above_valence_band_eV": null, "below_conduction_band_eV": null}]}, "ground_state": {"method": "r²SCAN+rVV10", "program": "our DFT code", "energy_above_hull_meV_per_atom": 18, "magnetic_order": "none"}, "notes_on_the_results": {"notes": ["VASP then ran HSE06 on two of the defect's structures and on the perfect cell, with the atoms held. Those are the states that were stable in r²SCAN or might become so, and the hybrid hasn't tested any other charge. The valence-band top is the perfect cell's highest level, moved by r²SCAN's step from its k-point to the true top, and the gap of 1.2 eV is HSE06's by our DFT code. These values leave out spin–orbit coupling, which narrows the ground state's gap by 0.27 eV.", "As the Fermi level rises through the gap, the defect's charge seems to go from +1 to −1. (+1/−1) isn't settled: at a charge of 0, the search for a trapped electron found only one that has at most a quarter of its orbital on any one atom, and whose depth this method can't give. Such a carrier can still be a small polaron that one atom shares with its neighbours. By r²SCAN or r²SCAN+rVV10, with the self-interaction taken out, most that we examined had over two thirds of their orbital on seven atoms. Whatever that state's energy, the charges +1 and −1 cross 0.69 eV above the valence-band top and 0.47 eV below the conduction-band bottom, so the donor level is at least that deep. The charge of −1 may not be stable at all, since the state at a charge of 0 may lie lower.", "Counting from the valence-band top, the study from r²SCAN+rVV10's energies, in the same gap, has (+1/−1) unsettled at 0.61 eV. Not all of that study's levels are settled.", "At a charge of +1, it has 4 Te at 2.75 to 2.80 Å, where In had 4 Te at 2.74 to 2.84 Å. At a charge of −1, it has 4 Te at 2.94 to 3.13 Å, where In had 4 Te at 2.74 to 2.84 Å, and lies 0.8 Å off the site."]}, "run_times": {"this_property": ["Our DFT code, r²SCAN single point, 2 runs (10 atoms): 9 s (36 k-points) and 17 s (120 k-points) on 4 vCPUs (AMD EPYC 9R45).", "Our DFT code, r²SCAN single point with band energies (10 atoms, 60 k-points, bands at 103 k-points): 14 s on 16 vCPUs (AMD EPYC).", "Our DFT code, r²SCAN single point with band energies, 2 runs (10 atoms): 17 s (60 k-points, bands at 16 k-points) and 19 s (80 k-points, bands at 4 k-points) on 4 vCPUs.", "Our DFT code, HSE06 single point (10 atoms, 80 k-points): 1.8 min on 32 vCPUs (AMD EPYC).", "Our DFT code, r²SCAN DFPT Γ-point phonons, permittivity and Born charges with their ground state (10 atoms, 60 k-points, 240-point k-mesh for the density and further k-points of its own for the field's response): 16 min on 4 vCPUs (Intel Xeon Platinum 8488C).", "pydefect, finite-size charge corrections, 18 runs: 2 s each on 4 vCPUs (AMD EPYC), summing to 36 s.", "Its runs, timed or not, include those on the perfect crystal, and the semilocal search for the defect's structures."]}}